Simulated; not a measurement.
{"material": "amorphous Ti₅₅Ta₃₀Cu₁₅", "nominal_atomic_percent": {"Cu": 15.0, "Ta": 30.0, "Ti": 55.0}, "how_its_cells_were_made": "The learned potential PET-MAD-S 1.6 cooled 6 melts of about 100 atoms (starting temperature 1900 to 2100 K) at 15 to 49 K/ps, with its pressure corrected to DFT's, to 45% of their starting temperature, and then to 300 K in a few ps. VASP, in r²SCAN at one k-point, without spin, then relaxed each glass's atoms and volume at 0 K. So fast a quench leaves more disorder than a real glass has, and the composition may really crystallise or unmix.", "cell": "Number 2 of 6. One cell's values scatter about the glass's.", "atoms_in_the_cell": {"Cu": 15, "Ta": 31, "Ti": 56}, "structure": {"method": "A learned potential's quench, relaxed in r²SCAN by VASP.", "cubic_cell_side_angstrom": 11.977, "positions_angstrom": {"Cu": [[3.93, 5.6, 7.03], [2.12, 0.44, 5.14], [0.17, 2.42, 0.88], [6.3, 6.35, 10.72], [8.12, 4.74, 4.75], [0.65, 11.59, 3.34], [2.03, 10.41, 0.34], [6.69, 4.73, 2.52], [2.24, 4.46, 3.19], [11.63, 0.38, 5.55], [4.9, 8.49, 10.96], [1.14, 11.47, 10.03], [6.17, 11.1, 3.12], [7.98, 6.67, 8.85], [5.37, 4.62, 0.36]], "Ta": [[5.16, 8.67, 3.18], [9.77, 2.6, 5.27], [4.78, 5.54, 4.63], [8.19, 11.37, 8.55], [7.78, 0.98, 4.05], [9.78, 9.02, 9.41], [1.79, 6.28, 8.55], [4.61, 0.85, 3.99], [9.21, 11.82, 5.96], [11.67, 6.77, 10.31], [2.96, 1.68, 9.63], [8.01, 4.33, 0.12], [5.95, 10.06, 0.83], [5.62, 0.84, 8.99], [9.68, 2.03, 0.28], [9.9, 4.32, 9.89], [4.03, 10.31, 5.46], [2.14, 1.73, 2.75], [10.94, 4.87, 0.36], [6.95, 11.84, 11.15], [9.31, 5.98, 2.38], [0.46, 8.86, 8.37], [0.27, 7.44, 5.86], [8.2, 8.88, 2.2], [2.88, 8.3, 7.0], [3.91, 1.09, 6.84], [10.26, 9.35, 6.44], [11.71, 4.31, 7.64], [11.83, 2.0, 10.16], [4.6, 3.21, 2.48], [7.11, 6.94, 3.83]], "Ti": [[5.44, 7.97, 5.86], [6.32, 11.63, 6.29], [8.96, 6.83, 11.33], [6.62, 5.68, 6.81], [9.06, 9.8, 11.87], [5.27, 3.31, 7.56], [6.33, 7.12, 1.06], [10.73, 5.19, 5.04], [3.41, 3.18, 5.08], [10.39, 8.13, 3.85], [4.33, 0.63, 1.16], [4.06, 4.35, 9.67], [0.78, 9.16, 2.38], [0.41, 6.46, 3.15], [7.51, 8.79, 7.49], [10.15, 10.63, 3.48], [1.03, 10.08, 5.54], [8.9, 4.34, 7.33], [7.07, 9.02, 10.13], [1.81, 0.87, 0.08], [8.51, 11.78, 1.67], [2.63, 8.63, 9.96], [1.22, 4.31, 10.34], [10.19, 1.82, 7.96], [8.85, 3.26, 2.63], [5.06, 9.98, 8.37], [3.45, 8.47, 1.07], [6.23, 3.03, 4.89], [5.27, 2.36, 11.23], [4.97, 7.12, 8.74], [11.15, 11.23, 8.13], [10.2, 11.82, 10.56], [3.64, 6.17, 11.33], [7.62, 1.92, 7.08], [2.53, 10.93, 8.02], [10.32, 6.7, 7.95], [1.7, 5.4, 5.6], [2.38, 3.63, 7.69], [10.69, 1.28, 3.06], [3.07, 10.71, 2.81], [10.9, 7.83, 1.12], [8.12, 2.03, 9.95], [0.98, 1.32, 7.58], [0.04, 9.51, 11.14], [8.82, 7.18, 5.81], [1.37, 6.47, 0.58], [0.62, 2.88, 5.23], [7.66, 9.7, 4.76], [11.29, 11.47, 1.03], [2.66, 8.03, 4.09], [2.61, 3.59, 0.53], [6.83, 1.85, 1.36], [11.71, 3.83, 2.86], [6.98, 4.37, 9.44], [4.0, 11.17, 10.78], [3.86, 6.06, 2.16]]}}, "density": {"method": "The volume that VASP's r²SCAN gave after the learned potential's quench.", "known_error": "Against 31 measured amorphous metals it was 3% high on average, and its root-mean-square error in a change was 9%.", "g_per_cm3": 8.93}, "resistivity": {"method": "Calculated by the Kubo–Greenwood formula, in r²SCAN without spin, by our plane-wave PAW DFT code, at 500 eV on a shifted 3×3×3 mesh. The formula's delta function is broadened to a half-width of 0.1 eV at 1/e of its height. The conductivity is averaged over the axes. The structure is VASP's relaxed one, with no thermal motion, so the temperature enters only by the Fermi function. Spin–orbit coupling, localisation beyond the cell, and a real sample's impurities, voids and surfaces are left out.", "known_error": "It narrowly missed our bar on 93 measured amorphous metals with under 40% of Mn, Fe and Co. It was about 10% low on average, and the root-mean-square error of the logarithm was 26% (32% among films), against 53% for one constant. By a split made afterwards, the 71 that are based on transition metals give 21% against 28%, with 83% of clearly different pairs in the right order, where our bar is 85%. All ten that measure over 300 µΩ cm came out at 0.4 to 0.7 of that. Only one of the 93 held nitrogen, and none was a boride or phosphide of an early transition metal.", "at_300_k_microohm_cm": 168.0, "at_other_broadenings_microohm_cm": {"0.05 eV": 166.0, "0.2 eV": 164.0, "0.4 eV": 152.0}, "notes_on_the_results": {"cautions": ["Among the checked alloys that were calculated at 100 to 200 µΩ cm, one constant did as well as this method (22%), so a small difference from another such alloy may not be real."]}}, "density_of_states": {"method": "Our sums over the same levels, in r²SCAN without spin, by our plane-wave PAW DFT code, each broadened by exp(−x²/s²) with s = 0.15 eV, and counting both spins.", "known_error": "It wasn't checked against measurements. A measured Sommerfeld coefficient is larger than the bare one, by the electrons' coupling to vibrations and spins.", "at_the_fermi_level_per_ev_and_atom": 1.1}, "run_times": ["r²SCAN ground state and Kubo–Greenwood sums in our DFT code (102 atoms): 448 s on 16 vCPUs (AMD EPYC)."]}